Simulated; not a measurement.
{"formula": "Mo2(PO4)3", "space_group": "P-1", "property": "altermagnetism and spin splitting", "method": {"name": "r²SCAN+U (U = 2.7 eV on Mo)", "program": "dft", "known_error": "Its classing of a given order agreed with a second analysis for all 137 antiferromagnets in our tests, so it is as sure as the calculated order and structure."}, "notes": ["These values belong to the calculated collinear order, which may well not be the real one, and another order would have others.", "The remaining notes are on the crystal's structure and ground state.", "The gap in r²SCAN+U may be too narrow, but a U on Mo or W can also open a gap in a crystal that is really a metal.", "r²SCAN+U can choose the wrong magnetic order, or give one to a crystal that really has none."], "caution": "The crystal's structure or ground state is in some doubt; see the notes after the results.", "structure": {"cell": {"a": 8.53, "b": 8.566, "c": 8.85, "alpha": 61.55, "beta": 61.86, "gamma": 60.67}, "sites": [["Mo", "2i", 0.1365, 0.1418, 0.0763], ["Mo", "2i", 0.361, 0.3588, 0.431], ["P", "2i", 0.0347, 0.7493, 0.2507], ["P", "2i", 0.2453, 0.539, 0.7455], ["P", "2i", 0.471, 0.0254, 0.2499], ["O", "2i", 0, 0.8094, 0.0685], ["O", "2i", 0.0812, 0.9071, 0.2379], ["O", "2i", 0.0971, 0.7311, 0.7657], ["O", "2i", 0.151, 0.2547, 0.5983], ["O", "2i", 0.1936, 0.5623, 0.2667], ["O", "2i", 0.1893, 0.3806, 0.9137], ["O", "2i", 0.248, 0.5297, 0.5759], ["O", "2i", 0.2848, 0.0965, 0.2054], ["O", "2i", 0.3669, 0.9913, 0.9249], ["O", "2i", 0.4368, 0.5284, 0.7296], ["O", "2i", 0.462, 0.1769, 0.3], ["O", "2i", 0.476, 0.84, 0.401]], "relaxed_in": "r²SCAN+U (U = 2.7 eV on Mo)", "starting_structure": "a calculated one from the Materials Project"}, "values": {"is_altermagnet": false, "largest_spin_moment_within_a_sphere_μB": 1.12}, "ground_state": {"method": "r²SCAN+U", "program": "dft", "energy_above_hull_meV_per_atom": 14, "magnetic_order": "antiferromagnetic"}, "notes_on_the_results": {"notes": ["In the calculated order, spins are opposed in all of the Mo1–Mo2 pairs at 4.77 Å and in all of the Mo2–Mo2 pairs at 4.91 Å. An element's sites are numbered as they come in the structure. The real crystal's pattern can be another.", "It isn't an altermagnet, since an inversion takes one spin's atoms to the other's, which makes the two spins' bands the same at every k-point. None of the orders that were searched is one.", "The remaining notes are on the crystal's structure and ground state.", "Another structure of this formula, one from the Materials Project in space group P2_1/c, lies 14 meV per atom below the crystal."]}}